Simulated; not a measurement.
{"property": "charge levels of a point defect", "host": "rock-salt MgO", "formula": "MgO", "space_group": "Fm-3m", "defect": "Sc on a site of Mg", "symbol": "Sc_Mg", "method": "The defects' values and the gaps are calculated by DFT, and not measured. The main ones are the hybrid HSE06's, with PBE0's and r²SCAN's beside them where those were obtained. The program is the DFT code, a plane-wave PAW code, at 420 eV, with one mean-value k-point in each supercell. In every functional the cell is held at r²SCAN's lattice, and the host's sites and the distances between them are r²SCAN's. At each charge r²SCAN relaxed many starts in the small cell (sites, bonds made or broken, spins and random moves), and the best of those in the main cell. HSE06 then relaxed the best few at the charges that might be stable, with further starts where a carrier might settle on one atom. PBE0, whose gap is wider, relaxed HSE06's lowest states again. Charged cells have Kumagai and Oba's correction (Phys. Rev. B 89, 195205), by our own code, with the static permittivity. Band edges are the perfect crystal's in the same functional, a hybrid's from a coarse mesh plus r²SCAN's change to a fine one, and they aren't shifted to the measured gap. As a check of the size, r²SCAN's lowest structures were relaxed again in the large cell. There is no spin–orbit coupling, dispersion term or vibrational energy. Each run's spin is collinear and fixed. Open shells with no net spin were tried only on dangling bonds in a covalent crystal, or where some moments had turned over by themselves. Holes on separate anions were mostly tried only with parallel spins, so their net spin is undecided.", "known_error": "Against 60 measured levels of pairs, most of them in Si and none a deep one in an oxide, this method's HSE06 missed by 0.09 eV on average and by at most 0.42, so close levels or spins may be in the wrong order, and 14 of the 60 came out metastable or at or beyond a band's edge. Against 18 measured binding energies HSE06 missed by 0.21 eV on average and by at most 0.74, nearly always binding too strongly. Other functionals' values weren't checked against measurements. Levels in wide-gap oxides and nitrides are probably less sure, since they move with the share of exact exchange. The large cell moved about 95% of r²SCAN's levels and bindings by 0.09 eV or less, though it tends to move a layered host's further. Searching 61 defects again, with three times the random moves, found a lower state in HSE06 for 5 of them, by 0.2 to 0.5 eV, and at 7 of 183 stable charges.", "definitions": "Each charge has the lowest sites, shape and spin that were found for it, so a level may join states on unlike sites. Levels are thermodynamic. Stable charges, structures and unlabelled values are HSE06's. A level at or just beyond an edge is of a localised state, and may lie inside the real gap, above all where HSE06's is too narrow. Another functional's values are for the same charges, from its own valence band, and may lie outside its own gap. They're left out where no such state was obtained in it, or its lowest isn't counted. A state isn't counted if a carrier has over 30% of its weight spread on the far half of the atoms, so shallow, hydrogen-like levels are missing, and such a donor or acceptor shows as charged across the gap. Nor is one in which the host breaks down at an extreme charge, by joining its anions with more holes than the parts bring or by further atoms leaving their sites, though most that have a milder charge's shape do count, as do most pairs with v_O at +2. Such states weren't searched in full. A state's energy is its cell's less the perfect cell's, with its electrons exchanged at the valence band's top and no reservoir for its atoms. Its nearest atoms are in Å from its middle. An atom's moment is the spin in its share of the cell, which can be a neighbour's dangling bond's. A small v is a vacancy.", "notes_with_values_in_HSE06_unless_they_name_another_method": [], "band_gap_eV": {"HSE06": 6.54, "PBE0": 7.28, "r2SCAN": 5.68}, "stable_charges_in_HSE06": [1, 0], "charge_transition_levels": [{"transition": "(+1/0)", "above_valence_band_eV": {"HSE06": 6.27, "PBE0": 6.65, "r2SCAN": 5.56, "r2SCAN_in_the_large_cell": 5.56}, "below_conduction_band_in_HSE06_eV": 0.27}], "states": [{"method": "HSE06", "charge": 1, "stable_for_fermi_levels_eV": [0.0, 6.27], "net_spin_μB": 0, "structure": "One Sc lies on a 6-fold site of Mg, with 6 O at 2.09 Å.", "energy_eV": {"HSE06": -216.939}, "of_which_Kumagai_Oba_correction_eV": 0.26, "nearest_atoms": ["Sc 0.00 0.00 0.00", "O 0.00 0.00 -2.09", "O 2.09 0.00 0.00", "O 0.00 2.09 0.00", "O -2.09 0.00 0.00", "O 0.00 -2.09 0.00", "O 0.00 0.00 2.09"]}, {"method": "HSE06", "charge": 0, "stable_for_fermi_levels_eV": [6.27, 6.54], "net_spin_μB": 1, "structure": "One Sc lies on a 6-fold site of Mg, with 6 O at 2.13 to 2.21 Å. Its largest moments, in μB, are 0.74 on Sc.", "energy_eV": {"HSE06": -210.669}, "of_which_Kumagai_Oba_correction_eV": 0, "nearest_atoms": ["Sc 0.00 0.00 0.00", "O 0.00 2.13 0.00", "O 0.00 -2.13 0.00", "O -2.20 0.00 0.00", "O 2.21 0.00 0.00", "O 0.00 0.00 -2.21", "O 0.00 0.00 2.21"]}], "search": {"charges_tried": [-1, 0, 1], "r2SCAN_relaxations_in_the_small_cell": 146, "r2SCAN_relaxations_in_the_main_cell": 4, "HSE06_relaxations": 2}, "host_crystal": {"lattice": "relaxed in r²SCAN", "primitive_cell_Å": ["2.1022 -2.1022 0.0000", "-2.1022 0.0000 -2.1022", "2.1022 2.1022 0.0000"], "atoms_Å": ["Mg 0.0000 0.0000 0.0000", "O 2.1022 0.0000 0.0000"], "static_permittivity_in_r2SCAN_xx_yy_zz": [9.8, 9.8, 9.8], "supercells": {"small": {"atoms": 78, "nearest_image_Å": 9.9}, "main": {"atoms": 160, "nearest_image_Å": 12.6, "matrix": [[1, 4, 5], [-1, -2, 3], [3, -2, -1]], "k_point": [0.23, -0.23, -0.25]}, "large": {"atoms": 350, "nearest_image_Å": 16}}}, "run_times": ["search of many r²SCAN relaxations, four at a time, in the small cell, 3 runs (78 atoms): 356 to 1,111 s each on 16 vCPUs (AMD EPYC).", "r²SCAN relaxation, in the main cell, 5 runs: 43 to 142 s each on 8 vCPUs (AMD EPYC).", "HSE06 band edges, in the primitive cell (2 atoms): 10 s on 32 vCPUs (AMD EPYC).", "r²SCAN band edges, in the primitive cell, 2 runs (2 atoms): 6 to 21 s each on 32 vCPUs (AMD EPYC).", "HSE06 relaxation, in the main cell, 3 runs: 5 to 11 s each on one H100.", "r²SCAN relaxation, in the large cell, 3 runs: 5 to 10 s each on one H100.", "PBE0 relaxation, in the main cell, 3 runs: 5 to 8 s each on one H100.", "PBE0 band edges, in the primitive cell (2 atoms): 7 s on 32 vCPUs (AMD EPYC)."]}